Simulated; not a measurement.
{"formula": "Sr2Co2Ge2N", "space_group": "C2/m", "property": "electric field gradients and quadrupole couplings", "method": {"name": "r²SCAN", "program": "dft", "known_error": "In our tests on 74 crystals, none a known magnet or with a U, 83 quadrupole couplings lay typically 10% from the measured ones, but small ones can be far off, and in four salts with nearly degenerate d orbitals Fe's Mössbauer splittings were mostly 1.6 to 3 times too large."}, "notes": ["The gradients are for atoms at rest. Vzz is the tensor's principal value of largest size. A coupling is the size of eQVzz/h, for the isotope's tabulated quadrupole moment Q (Stone, IAEA, INDC(NDS)-0833, 2021).", "The gradients are those of the magnetic state, whose order, uneven filling of the orbitals or slight distortion can give a site a gradient or an asymmetry that the structure's symmetry forbids. Where it makes a site's atoms differ, the largest is given. An NQR line leaves out the hyperfine field of that order, which would split it.", "The remaining notes are on the crystal's structure and ground state.", "r²SCAN can give a metal moments that are too large, or that the real one lacks, and can choose the wrong order.", "r²SCAN puts the magnetic metals Cr, Fe and Co too low in energy beside many of their compounds, so this crystal's energy above the hull may be too high."], "caution": "Some of these results are doubtful; see the notes after them.", "structure": {"cell": {"a": 11.904, "b": 4.019, "c": 7.208, "beta": 130.35}, "sites": [["Sr", "4i", 0.4448, 0, 0.1874], ["Co", "4i", 0.1791, 0, 0.2891], ["Ge", "4i", 0.1865, 0, 0.6249], ["N", "2a", 0, 0, 0]], "relaxed_in": "r²SCAN", "starting_structure": "a calculated one from the Alexandria database"}, "values": {"sites": {"Sr": {"Vzz_1e21_V_per_m2": -1.59, "asymmetry": 0.83, "isotope": "87Sr", "quadrupole_coupling_size_MHz": 11.7, "highest_NQR_line_MHz": 1.84}, "Co": {"Vzz_1e21_V_per_m2": -3.61, "asymmetry": 0.99, "isotope": "59Co", "quadrupole_coupling_size_MHz": 36.7, "highest_NQR_line_MHz": 7.04}, "Ge": {"Vzz_1e21_V_per_m2": 8.4, "asymmetry": 0.19, "isotope": "73Ge", "quadrupole_coupling_size_MHz": 39.8, "highest_NQR_line_MHz": 6.62}, "N": {"Vzz_1e21_V_per_m2": -1.8, "asymmetry": 0.19, "isotope": "14N", "quadrupole_coupling_size_MHz": 0.891, "highest_NQR_line_MHz": 0.71}}}, "ground_state": {"method": "r²SCAN", "program": "dft", "energy_above_hull_meV_per_atom": 18, "magnetic_order": "antiferromagnetic"}, "notes_on_the_results": {"notes": ["By Löwdin's projections, Co's d orbitals hold 7.72 electrons, and dxy + dx²−y² − (dxz + dyz)/2 − dz² is −0.20, with z along the axis of Vzz. These counts move charge from anions to cations, so they compare only between sites with like neighbours, and to about 0.03 electron. A positive imbalance makes Vzz more positive, but uneven p orbitals, which aren't counted, often outweigh it.", "At Sr, Ge and N, a coarser mesh of k-points may change the gradient by up to a quarter, or by 0.04 × 10²¹ V/m² where it is small.", "Where the asymmetry is near 1, Vzz's sign and axis say little.", "The remaining notes are on the crystal's structure and ground state.", "In its magnetic order, a distortion strains the crystal by up to 0.6% and shifts atoms by up to 0.03 Å, which is averaged out in the structure that is given."]}, "run_times": {"this_property": ["r²SCAN single point with electric field gradients, 2 runs (14 atoms, spin-polarised): 75 s (360 k-points) and 2.8 min (784 k-points) on 16 vCPUs (AMD EPYC).", "r²SCAN single point (14 atoms, 384 k-points, spin-polarised): 97 s on 16 vCPUs (AMD EPYC).", "Together these used 91 vCPU-minutes."]}}